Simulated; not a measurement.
{"formula": "BaCdSbCl", "space_group": "P4/nmm", "property": "refractive index and optical absorption", "method": {"name": "r²SCAN+rVV10 by independent particles, moved to HSE06's gap, without excitons, local fields, phonons or spin–orbit coupling", "program": "dft"}, "notes": ["The remaining notes are on the crystal's structure and ground state.", "With spin–orbit coupling a gap in r²SCAN+rVV10 is usually too narrow, so it needn't be nearer the real one than the gap without."], "caution": "Some of these results are doubtful; see the notes after them.", "structure": {"origin_choice": 2, "cell": {"a": 4.775, "c": 10.46}, "sites": [["Ba", "2c", 0.25, 0.25, 0.316], ["Cd", "2a", 0.75, 0.25, 0], ["Sb", "2c", 0.25, 0.25, 0.8318], ["Cl", "2b", 0.75, 0.25, 0.5]], "relaxed_in": "r²SCAN+rVV10", "starting_structure": "a calculated one from the Alexandria database"}, "values": {"refractive_index_at_589_nm": null, "onset_of_direct_absorption_at_1_per_μm_eV": null}, "ground_state": {"method": "r²SCAN+rVV10", "program": "dft", "energy_above_hull_meV_per_atom": 15, "magnetic_order": "none"}, "notes_on_the_results": {"notes": ["The unshifted direct gap is under 0.15 eV. The dipoles grow as one over that gap, and a shift doesn't shrink them, so the absorption near the edge can be far too high. So none of the figures in these notes is given as a value.", "Optical spectrum by independent particles, in the DFT code with r²SCAN+rVV10, without excitons, local fields, phonons or spin–orbit coupling. Every transition is moved up by 0.28 eV, which makes the least direct gap 0.39 eV, as in HSE06. That is also its band gap.", "The transition across r²SCAN+rVV10's least direct gap, at Γ, is forbidden or nearly so: its Kane energy 2|p|²/m is under 0.01 eV. The first one at that point whose mean Kane energy is 1 eV or more lies 1.81 eV higher.", "Averaged over polarisations, absorption reaches 1 per μm (10⁴ cm⁻¹) at 2.05 eV, which is 1.65 eV above the band gap of 0.39 eV, and 10 per μm at 2.41 eV. At 589 nm (2.10 eV) it is 1.8 per μm. Direct absorption that is under 1 per μm, but can still matter in a thick piece, begins at the least direct gap of 0.39 eV.", "Some polarisation reaches 1 per μm at 2.03 eV, and at 2.58 eV all of them do, a spread of 0.54 eV. By axis, it is first reached at 2.03 eV across c and 2.58 eV along c.", "Up to 7 eV, the mean ε₂, smoothed by 0.1 eV, has peaks of 20 at 3.0 eV and 15 at 3.9 eV.", "With the ions held, the mean permittivity is 8.80 in the static limit, for a long-wave index of 2.97 and a birefringence of 0.328. At 589 nm the mean refractive index is 3.74 (4.02 across c and 3.13 along c), with a birefringence of 0.891. That photon's energy lies above the direct gap, so the index there is the real part of a complex one, and can change fast with the wavelength. The mean index rises by 0.7618 from 656 to 486 nm, for an Abbe number of 3.6, which doesn't count, since the crystal absorbs at or near those wavelengths.", "Sunlight (AM1.5G) offers 67.0 mA/cm² above the band gap of 0.39 eV, of which a film 500 nm thick on a mirror, with no reflection at its front, absorbs 18.2. With only the radiative loss of a perfect absorber with that gap, the film's efficiency would be 2.0%.", "The shift exceeds the gap that it corrects, so the strength of the absorption near the edge is uncertain. If p, d or f levels of Sb form a band edge, spin–orbit coupling mixes them, which can brighten a weak or forbidden transition, though not one that parity forbids, and can shrink the spread between polarisations.", "The remaining notes are on the crystal's structure and ground state.", "In r²SCAN+rVV10, a gap as narrow as this crystal's is often half the real one, or less."], "on_the_method": {"known_error": "Our tests don't cover a spectrum that fails its checks."}}, "run_times": {"this_property": ["HSE06 single point (8 atoms, 64 k-points): 27 s on 16 vCPUs (Intel Xeon).", "HSE06 single point with band energies, 3 runs (8 atoms, 64 k-points, bands at 3 k-points): 16 to 26 s each on 16 vCPUs (Intel Xeon), summing to 65 s.", "r²SCAN+rVV10 single point with independent-particle optics (8 atoms, 128 k-points, 105 bands, k·p interpolation between the k-points): 75 s on 4 vCPUs (Intel Xeon).", "r²SCAN+rVV10 single point with independent-particle optics (8 atoms, 128 k-points, 1 k-point for the optics, 21 empty bands): 28 s on 4 vCPUs (Intel Xeon).", "Together these used 31 vCPU-minutes."]}}